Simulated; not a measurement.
{"formula": "Ti2Fe3Ge", "space_group": "R-3m", "property": "magnetic ground state among collinear orders", "method": {"name": "r²SCAN", "program": "dft", "known_error": "On metals of V to Ni other than oxides and halides in our tests, it told rightly whether a magnet has a net moment or is an antiferromagnet in 82 of 96, made strong magnets' net moments 14% too large on average, and gave moments to 13 of 22 that have no magnetic order. Its competing phases and elements may have used any of our builds. Put on one zero, their energies agreed within 0.13 meV per atom in nine of ten, but about one magnetic run in fifty ended in another state."}, "notes": ["The moments are spins alone, and a site's is that within a sphere whose radius is about 0.4 of its atom's shortest bond.", "The polarisation is averaged over about 0.1 eV.", "Moments that are too large can reverse the polarisation's sign, as they do in iron.", "r²SCAN puts the magnetic metals Cr, Fe and Co too low in energy beside many of their compounds, so one that has been made can seem unstable, most of all where that element is among its competing phases.", "In our tests r²SCAN made most magnetic metals' net moments too large, a few by over half. A weak moment can be several times too large, and even a large one may not be real."], "caution": "Some of these results are doubtful; see the notes after them.", "structure": {"cell": {"a": 4.814, "c": 12.059}, "sites": [["Ti", "6c", 0, 0, 0.3775], ["Fe", "9d", 0.5, 0, 0.5], ["Ge", "3a", 0, 0, 0]], "relaxed_in": "r²SCAN", "starting_structure": "a calculated one from the Alexandria database"}, "values": {"magnetic_order": "ferrimagnetic", "kind_of_order_is_decided_in_this_method": true, "net_moment_μB_per_formula_unit": 4.14, "magnetisation_T": 0.6, "site_moments_μB": {"Ti": -0.94, "Fe": 2.29}, "spin_polarisation_at_fermi_level_percent": 34, "list_of_orders": [{"order": "the ground state's order (spins opposed in none of the Fe–Fe pairs at 2.41 Å, all of the Fe–Ti pairs at 2.82 Å, all at 2.90 Å and none of the Ti–Ti pairs at 2.98 Å)", "energy_meV_per_magnetic_atom": 0}, {"order": "spins opposed in none of the Fe–Fe pairs at 2.41 Å, all of the Fe–Ti pairs at 2.82 Å, none at 2.90 Å and all of the Ti–Ti pairs at 2.98 Å (0.5 μB on Ti)", "energy_meV_per_magnetic_atom": 65}, {"order": "spins opposed in 2/3 of the Fe–Fe pairs at 2.41 Å, 2/3 of the Fe–Ti pairs at 2.82 Å, 2/3 at 2.90 Å and 1/3 of the Ti–Ti pairs at 2.98 Å (0.2 μB on Ti)", "energy_meV_per_magnetic_atom": 351}]}, "ground_state": {"method": "r²SCAN", "program": "dft", "energy_above_hull_meV_per_atom": 25}, "notes_on_the_results": {"notes": ["By their coarse meshes of k-points, the list's energies can be several meV off.", "The crystal lies 25 meV per atom above another structure of this formula, one built by analogy with a form of Zr₂Fe₃Ge, in space group P6_3/mmc.", "This is the lowest state found from 17 collinear starts. The list's distances and energies, per Fe, are from rougher runs with fewer k-points, on the structure relaxed from parallel spins. Some spins of a parallel start turned over by themselves, so there is no relaxed parallel state to compare with. The list leaves out further states, from +363 up."]}}